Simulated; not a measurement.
{"material": "amorphous Ca₀.₆La₀.₄O₁.₂ on Si", "family": "amorphous insulators on silicon, germanium and other cubic channels", "design": {"channel": "Si", "host": "Ca", "guest": "La", "share": 0.4, "nitrogen": 0}, "what": "one periodic stack of amorphous Ca₀.₆La₀.₄O₁.₂ and Si(001), with two interfaces", "formula": "Ca30La20O76Si88", "method": "A stack is periodic, with two abrupt interfaces on Si(001), and has no native oxide, interlayer, hydrogen or fixed charge. The insulator has just enough extra anions to take the electrons of the faces' cut bonds. The insulator was melted and quenched between the faces by the learned potential PET-MAD, with every mass set to 25 u, under restraints that keep the channel whole, its back bonds free of anions, the anions apart and the film unpolarised. Then r²SCAN relaxed it for up to about eight steps at one k-point, with the channel's inner planes held, and lined up the two sides by the potentials at their atoms. The insulator's edges are medians over 6 cells of the glass alone, which PET-MAD quenched and r²SCAN relaxed. They are from PBE0 with 1/ε∞ of exact exchange, in one snapshot of PET-MAD's zero-point and 300 K vibrations. The channel's edges are HSE06's at r²SCAN's lattice, with the valence edge raised as spin–orbit coupling raises r²SCAN's. The code is our DFT code, but for the channel's lattice and spin–orbit shift and the glass's ε∞, which are VASP's.", "check_against_measurements": {"summary": "This method failed its check, against internal photoemission from one group on 12 channels and photoemission from seven groups on silicon. Between channels, a change in the insulator's conduction edge over the channel's valence edge was 0.68 eV off (root mean square), where 0.5 was allowed and predicting no change gives 0.70. A change of insulator was 0.69 eV off for electrons, against 0.64, and 0.87 for holes, against 0.92. Without silica, both were about twice as far off as predicting no change. Against internal photoemission, the conduction edges of insulators other than silica lay 0.5 eV too low on silicon, on average, and 0.5 eV too high on germanium. Barriers for holes were 0.7 eV too high on average, and Al₂O₃'s and HfO₂'s on silicon 0.9 to 2.3 eV too high. Nine of the alloy channels weren't compared, SiGe among them. The channel's gap, which the barrier for electrons subtracts, is unchecked, as are the density, the permittivity and the bonds.", "properties": {}}, "caveats": ["The potential feels no long-range field, and it sets where the ions near the interface end up, and so the interface's dipole. Melting eight pairs again in r²SCAN moved their mean barriers by up to 0.7 eV, and the standard errors leave that out.", "A stack has a gap if r²SCAN gives it over 0.3 eV at its one k-point. The others are averaged in, and the mean is unsound if they are the majority.", "By our own rule, a cell is partly crystallised if its cations' strongest Bragg peak is over half a perfect crystal's. Glassy ones have 0.15 to 0.4 of it, and some lie between.", "The hybrid's gaps of these glasses can miss those of real films by about 2 eV either way. Silica's is 9.9 eV against a measured 8.9 (Afanas'ev and Stesmans, 2000)."], "this_stack": {"electron_barrier_ev": 1.71, "hole_barrier_ev": 1.856, "r2scan_gap_at_one_k_point_ev": 1.198}, "mean_of_all_stacks": {"electron_barrier_ev": 1.303, "hole_barrier_ev": 2.262, "percent_with_a_gap": 100.0}, "partly_crystallised": false, "strongest_bragg_peak_of_the_cations": 0.239, "mean_atom_of_the_channel_faces": {"bonds_to_insulator_anions": 2.0, "bonds_to_insulator_cations": 0.0, "bonds_along_the_face": 0.0, "share_with_under_four_bonds": 0.0}, "largest_force_left_ev_angstrom": 0.177, "quench_ps": 14.4, "structure_from_learned_potential": {"lattice_angstrom": [[10.88, 0.0, 0.0], [0.0, 10.88, 0.0], [0.0, 0.0, 32.799]], "sites_fractional": [["Si", 0.9698, 0.9795, 0.4179], ["Si", 0.2743, 0.263, 0.4162], ["Si", 0.0204, 0.5172, 0.4123], ["Si", 0.2215, 0.738, 0.4184], ["Si", 0.5208, 0.0104, 0.4171], ["Si", 0.7272, 0.2229, 0.4136], ["Si", 0.4858, 0.4685, 0.4126], ["Si", 0.7631, 0.7714, 0.4146], ["Si", 0.1294, 0.3703, 0.3741], ["Si", 0.3789, 0.1201, 0.3751], ["Si", 0.12, 0.8796, 0.3759], ["Si", 0.3743, 0.6271, 0.3777], ["Si", 0.6246, 0.3658, 0.371], ["Si", 0.8707, 0.1181, 0.3732], ["Si", 0.6269, 0.8783, 0.3726], ["Si", 0.8715, 0.6245, 0.3736], ["Si", 0.9988, 0.2479, 0.333], ["Si", 0.249, 0.9997, 0.3335], ["Si", 1.0, 0.7511, 0.3325], ["Si", 0.2518, 0.5016, 0.3329], ["Si", 0.4962, 0.2449, 0.3308], ["Si", 0.7488, 0.9992, 0.3302], ["Si", 0.4988, 0.7491, 0.3335], ["Si", 0.7489, 0.4986, 0.3318], ["Si", 0.125, 0.125, 0.2902], ["Si", 0.375, 0.375, 0.2902], ["Si", 0.125, 0.625, 0.2902], ["Si", 0.375, 0.875, 0.2902], ["Si", 0.625, 0.125, 0.2902], ["Si", 0.875, 0.375, 0.2902], ["Si", 0.625, 0.625, 0.2902], ["Si", 0.875, 0.875, 0.2902], ["Si", 0.0, 0.0, 0.2488], ["Si", 0.25, 0.25, 0.2488], ["Si", 0.0, 0.5, 0.2488], ["Si", 0.25, 0.75, 0.2488], ["Si", 0.5, 0.0, 0.2488], ["Si", 0.75, 0.25, 0.2488], ["Si", 0.5, 0.5, 0.2488], ["Si", 0.75, 0.75, 0.2488], ["Si", 0.125, 0.375, 0.2073], ["Si", 0.375, 0.125, 0.2073], ["Si", 0.125, 0.875, 0.2073], ["Si", 0.375, 0.625, 0.2073], ["Si", 0.625, 0.375, 0.2073], ["Si", 0.875, 0.125, 0.2073], ["Si", 0.625, 0.875, 0.2073], ["Si", 0.875, 0.625, 0.2073], ["Si", 0.0, 0.25, 0.1659], ["Si", 0.25, 0.0, 0.1659], ["Si", 0.0, 0.75, 0.1659], ["Si", 0.25, 0.5, 0.1659], ["Si", 0.5, 0.25, 0.1659], ["Si", 0.75, 0.0, 0.1659], ["Si", 0.5, 0.75, 0.1659], ["Si", 0.75, 0.5, 0.1659], ["Si", 0.125, 0.125, 0.1244], ["Si", 0.375, 0.375, 0.1244], ["Si", 0.125, 0.625, 0.1244], ["Si", 0.375, 0.875, 0.1244], ["Si", 0.625, 0.125, 0.1244], ["Si", 0.875, 0.375, 0.1244], ["Si", 0.625, 0.625, 0.1244], ["Si", 0.875, 0.875, 0.1244], ["Si", 0.0003, 0.0012, 0.0817], ["Si", 0.252, 0.2498, 0.0813], ["Si", 0.0013, 0.4995, 0.0835], ["Si", 0.2522, 0.7517, 0.0832], ["Si", 0.5016, 0.0015, 0.0833], ["Si", 0.747, 0.2516, 0.0826], ["Si", 0.5021, 0.4995, 0.0811], ["Si", 0.75, 0.7512, 0.0818], ["Si", 0.1295, 0.3816, 0.0404], ["Si", 0.3872, 0.1296, 0.0399], ["Si", 0.1326, 0.8794, 0.0405], ["Si", 0.3852, 0.637, 0.0411], ["Si", 0.6268, 0.3744, 0.0378], ["Si", 0.8706, 0.1267, 0.041], ["Si", 0.6284, 0.8831, 0.0408], ["Si", 0.876, 0.6222, 0.0416], ["Si", 0.9769, 0.2737, 0.0027], ["Si", 0.286, 0.9834, 0.0002], ["Si", 0.024, 0.728, 0.0034], ["Si", 0.2419, 0.5335, 0.0017], ["Si", 0.5271, 0.2315, 0.9935], ["Si", 0.731, 0.0205, 0.9965], ["Si", 0.4954, 0.7777, 0.9975], ["Si", 0.7718, 0.4815, 0.9976], ["Ca", 0.7635, 0.5055, 0.466], ["O", 0.0494, 0.8349, 0.6327], ["O", 0.9695, 0.7738, 0.9601], ["O", 0.163, 0.586, 0.8341], ["La", 0.5951, 0.9878, 0.69], ["O", 0.5608, 0.7523, 0.5356], ["O", 0.175, 0.2959, 0.7171], ["O", 0.1399, 0.8772, 0.8952], ["O", 0.5148, 0.5866, 0.6142], ["O", 0.9538, 0.071, 0.8857], ["La", 0.2282, 0.5052, 0.7464], ["Ca", 0.0379, 0.6728, 0.4947], ["O", 0.388, 0.658, 0.7622], ["O", 0.9077, 0.6396, 0.8857], ["Ca", 0.7783, 0.7339, 0.9356], ["O", 0.3022, 0.4924, 0.9588], ["Ca", 0.4482, 0.606, 0.6792], ["O", 0.3796, 0.3686, 0.4281], ["Ca", 0.9689, 0.4524, 0.5509], ["O", 0.9768, 0.4726, 0.4575], ["O", 0.2485, 0.7741, 0.4656], ["O", 0.907, 0.6159, 0.6698], ["O", 0.0374, 0.8496, 0.7836], ["Ca", 0.9979, 0.1807, 0.7129], ["O", 0.091, 0.4228, 0.9071], ["Ca", 0.4414, 0.3566, 0.5032], ["O", 0.7584, 0.7793, 0.5997], ["O", 0.3065, 0.7649, 0.6113], ["O", 0.0374, 0.5769, 0.743], ["O", 0.6325, 0.1272, 0.9809], ["Ca", 0.1448, 0.2162, 0.5852], ["O", 0.0753, 0.1783, 0.7973], ["Ca", 0.5309, 0.3932, 0.8029], ["O", 0.8087, 0.4776, 0.6006], ["La", 0.0888, 0.9965, 0.8348], ["Ca", 0.9395, 0.6671, 0.6038], ["O", 0.4626, 0.9409, 0.4555], ["O", 0.3892, 0.5404, 0.5272], ["O", 0.0771, 0.4044, 0.6082], ["Ca", 0.6748, 0.1658, 0.5061], ["O", 0.462, 0.1486, 0.5229], ["O", 0.9793, 0.8341, 0.5308], ["O", 0.8347, 0.5969, 0.5209], ["Ca", 0.5429, 0.0053, 0.8165], ["O", 0.5613, 0.7807, 0.6766], ["O", 0.6173, 0.3346, 0.5421], ["Ca", 0.832, 0.5174, 0.7343], ["O", 0.2409, 0.9629, 0.7142], ["O", 0.7179, 0.379, 0.7735], ["O", 0.3178, 0.3782, 0.7914], ["Ca", 0.2537, 0.8353, 0.7669], ["O", 0.7543, 0.0232, 0.8259], ["Ca", 0.8779, 0.9521, 0.6302], ["O", 0.7854, 0.9583, 0.955], ["O", 0.2412, 0.043, 0.9572], ["Ca", 0.1518, 0.8222, 0.5681], ["O", 0.4621, 0.2012, 0.7105], ["La", 0.8553, 0.2788, 0.6196], ["La", 0.8167, 0.9262, 0.768], ["Ca", 0.0501, 0.4633, 0.6725], ["O", 0.9984, 0.2539, 0.5344], ["O", 0.6957, 0.7156, 0.4543], ["La", 0.0196, 0.9902, 0.9424], ["O", 0.3844, 0.8765, 0.9828], ["La", 0.2859, 0.5323, 0.5916], ["La", 0.5097, 0.1813, 0.5905], ["Ca", 0.4801, 0.5536, 0.9262], ["O", 0.4466, 0.0036, 0.6303], ["O", 0.7785, 0.032, 0.5441], ["O", 0.3093, 0.9642, 0.8167], ["O", 0.9386, 0.4137, 0.8324], ["Ca", 0.9662, 0.6378, 0.8109], ["O", 0.0335, 0.2049, 0.9636], ["Ca", 0.9855, 0.041, 0.5284], ["La", 0.5128, 0.8044, 0.6034], ["La", 0.1457, 0.3559, 0.8399], ["O", 0.4946, 0.1973, 0.8066], ["O", 0.5286, 0.0273, 0.8853], ["O", 0.3385, 0.2979, 0.6019], ["La", 0.1254, 0.6503, 0.9043], ["O", 0.3511, 0.7046, 0.8937], ["La", 0.6675, 0.2871, 0.7123], ["Ca", 0.0122, 0.2616, 0.4672], ["O", 0.5629, 0.731, 0.9568], ["Ca", 0.4942, 0.2442, 0.88], ["O", 0.6241, 0.5178, 0.7046], ["O", 0.595, 0.9154, 0.7556], ["Ca", 0.7379, 0.0705, 0.8933], ["O", 0.7265, 0.2723, 0.8753], ["O", 0.624, 0.12, 0.4319], ["O", 0.2733, 0.5056, 0.6727], ["Ca", 0.3089, 0.0446, 0.4965], ["O", 0.2717, 0.2211, 0.8811], ["O", 0.8059, 0.1426, 0.7439], ["La", 0.3584, 0.9166, 0.9011], ["O", 0.0172, 0.1242, 0.6371], ["O", 0.1313, 0.6302, 0.9873], ["Ca", 0.7122, 0.6171, 0.6502], ["Ca", 0.9728, 0.7627, 0.7076], ["O", 0.1881, 0.024, 0.5541], ["O", 0.1143, 0.6305, 0.4245], ["Ca", 0.5973, 0.7103, 0.7456], ["La", 0.7676, 0.8184, 0.5277], ["O", 0.4665, 0.2827, 0.9521], ["La", 0.2316, 0.283, 0.9428], ["O", 0.8808, 0.3398, 0.6868], ["O", 0.8735, 0.8662, 0.4313], ["O", 0.7989, 0.702, 0.7647], ["La", 0.3182, 0.1689, 0.7668], ["O", 0.8788, 0.3778, 0.9843], ["O", 0.8191, 0.9159, 0.6938], ["O", 0.0088, 0.0511, 0.4586], ["O", 0.2264, 0.2166, 0.4601], ["O", 0.5492, 0.5004, 0.4564], ["Ca", 0.3212, 0.3018, 0.6709], ["Ca", 0.644, 0.5276, 0.5619], ["La", 0.2271, 0.953, 0.6481], ["La", 0.8681, 0.4255, 0.8993], ["O", 0.6812, 0.1745, 0.6432], ["O", 0.4836, 0.4648, 0.8645], ["O", 0.7296, 0.534, 0.9534], ["La", 0.4578, 0.6951, 0.4824], ["Ca", 0.3655, 0.6077, 0.8345], ["O", 0.1104, 0.6146, 0.5555], ["La", 0.8291, 0.2341, 0.8109], ["O", 0.786, 0.2825, 0.4546]]}, "structure_after_r2scan": {"lattice_angstrom": [[10.88, 0.0, 0.0], [0.0, 10.88, 0.0], [0.0, 0.0, 32.799]], "sites_fractional": [["Si", 0.9675, 0.9783, 0.417], ["Si", 0.2728, 0.263, 0.4158], ["Si", 0.0204, 0.5155, 0.4109], ["Si", 0.2217, 0.7358, 0.4176], ["Si", 0.5208, 0.0099, 0.4156], ["Si", 0.7252, 0.2215, 0.4133], ["Si", 0.4844, 0.4662, 0.4124], ["Si", 0.762, 0.7699, 0.4134], ["Si", 0.1295, 0.3693, 0.3732], ["Si", 0.3777, 0.1205, 0.3748], ["Si", 0.12, 0.8786, 0.3759], ["Si", 0.3746, 0.6262, 0.3775], ["Si", 0.6233, 0.365, 0.3707], ["Si", 0.8696, 0.1181, 0.3727], ["Si", 0.6269, 0.8775, 0.3716], ["Si", 0.8718, 0.6238, 0.3729], ["Si", 0.9981, 0.2472, 0.3325], ["Si", 0.2485, 0.9991, 0.3331], ["Si", 0.0, 0.7509, 0.3321], ["Si", 0.2522, 0.5014, 0.3326], ["Si", 0.4953, 0.2442, 0.3304], ["Si", 0.7486, 0.999, 0.3296], ["Si", 0.4985, 0.7484, 0.3329], ["Si", 0.7484, 0.4977, 0.3316], ["Si", 0.125, 0.125, 0.2902], ["Si", 0.375, 0.375, 0.2902], ["Si", 0.125, 0.625, 0.2902], ["Si", 0.375, 0.875, 0.2902], ["Si", 0.625, 0.125, 0.2902], ["Si", 0.875, 0.375, 0.2902], ["Si", 0.625, 0.625, 0.2902], ["Si", 0.875, 0.875, 0.2902], ["Si", 0.0, 0.0, 0.2488], ["Si", 0.25, 0.25, 0.2488], ["Si", 0.0, 0.5, 0.2488], ["Si", 0.25, 0.75, 0.2488], ["Si", 0.5, 0.0, 0.2488], ["Si", 0.75, 0.25, 0.2488], ["Si", 0.5, 0.5, 0.2488], ["Si", 0.75, 0.75, 0.2488], ["Si", 0.125, 0.375, 0.2073], ["Si", 0.375, 0.125, 0.2073], ["Si", 0.125, 0.875, 0.2073], ["Si", 0.375, 0.625, 0.2073], ["Si", 0.625, 0.375, 0.2073], ["Si", 0.875, 0.125, 0.2073], ["Si", 0.625, 0.875, 0.2073], ["Si", 0.875, 0.625, 0.2073], ["Si", 0.0, 0.25, 0.1659], ["Si", 0.25, 0.0, 0.1659], ["Si", 0.0, 0.75, 0.1659], ["Si", 0.25, 0.5, 0.1659], ["Si", 0.5, 0.25, 0.1659], ["Si", 0.75, 0.0, 0.1659], ["Si", 0.5, 0.75, 0.1659], ["Si", 0.75, 0.5, 0.1659], ["Si", 0.125, 0.125, 0.1244], ["Si", 0.375, 0.375, 0.1244], ["Si", 0.125, 0.625, 0.1244], ["Si", 0.375, 0.875, 0.1244], ["Si", 0.625, 0.125, 0.1244], ["Si", 0.875, 0.375, 0.1244], ["Si", 0.625, 0.625, 0.1244], ["Si", 0.875, 0.875, 0.1244], ["Si", 0.9984, 0.0022, 0.0822], ["Si", 0.2502, 0.2511, 0.0819], ["Si", 0.0008, 0.4993, 0.0835], ["Si", 0.2518, 0.7512, 0.0836], ["Si", 0.5021, 0.0009, 0.0839], ["Si", 0.7458, 0.2518, 0.0826], ["Si", 0.5017, 0.4989, 0.0816], ["Si", 0.7506, 0.7503, 0.0823], ["Si", 0.127, 0.3801, 0.0405], ["Si", 0.385, 0.1306, 0.0419], ["Si", 0.1287, 0.8783, 0.042], ["Si", 0.383, 0.6335, 0.0418], ["Si", 0.6229, 0.3734, 0.038], ["Si", 0.8686, 0.1259, 0.0412], ["Si", 0.6292, 0.8811, 0.0416], ["Si", 0.8741, 0.621, 0.0418], ["Si", 0.9736, 0.2735, 0.0028], ["Si", 0.281, 0.9857, 0.0034], ["Si", 0.0228, 0.7274, 0.0042], ["Si", 0.2395, 0.531, 0.0019], ["Si", 0.5214, 0.2288, 0.9942], ["Si", 0.7285, 0.0196, 0.9968], ["Si", 0.4923, 0.7765, 0.9995], ["Si", 0.768, 0.4807, 0.9981], ["Ca", 0.761, 0.505, 0.4639], ["O", 0.0376, 0.8363, 0.6207], ["O", 0.9674, 0.7754, 0.9614], ["O", 0.1544, 0.5931, 0.8357], ["La", 0.6019, 0.9886, 0.6877], ["O", 0.5491, 0.7781, 0.5328], ["O", 0.1637, 0.2949, 0.7126], ["O", 0.1516, 0.8815, 0.8969], ["O", 0.5156, 0.5852, 0.6137], ["O", 0.9498, 0.0626, 0.8854], ["La", 0.2194, 0.5098, 0.7416], ["Ca", 0.0235, 0.6706, 0.4906], ["O", 0.3773, 0.661, 0.7602], ["O", 0.9, 0.6434, 0.8877], ["Ca", 0.7762, 0.7343, 0.9363], ["O", 0.2999, 0.4887, 0.9595], ["Ca", 0.4494, 0.6029, 0.6779], ["O", 0.3781, 0.3675, 0.4284], ["Ca", 0.9682, 0.4514, 0.5474], ["O", 0.9734, 0.4706, 0.4558], ["O", 0.2491, 0.7741, 0.4646], ["O", 0.9104, 0.6189, 0.6656], ["O", 0.0285, 0.8577, 0.7921], ["Ca", 0.986, 0.1715, 0.7038], ["O", 0.0836, 0.4242, 0.9064], ["Ca", 0.4484, 0.354, 0.5036], ["O", 0.7508, 0.7747, 0.5958], ["O", 0.2975, 0.7598, 0.6048], ["O", 0.035, 0.5961, 0.743], ["O", 0.6264, 0.1238, 0.9829], ["Ca", 0.1439, 0.219, 0.5811], ["O", 0.0646, 0.189, 0.7989], ["Ca", 0.5325, 0.4002, 0.8009], ["O", 0.8106, 0.4756, 0.5978], ["La", 0.1012, 0.0103, 0.8359], ["Ca", 0.9356, 0.6663, 0.5976], ["O", 0.4608, 0.9386, 0.4532], ["O", 0.4029, 0.5384, 0.5276], ["O", 0.0837, 0.4077, 0.603], ["Ca", 0.6796, 0.1631, 0.5068], ["O", 0.4677, 0.1467, 0.5194], ["O", 0.9735, 0.8336, 0.5259], ["O", 0.8281, 0.5981, 0.5191], ["Ca", 0.5351, 0.0092, 0.8121], ["O", 0.5607, 0.7807, 0.6749], ["O", 0.6259, 0.326, 0.5444], ["Ca", 0.8303, 0.5336, 0.7343], ["O", 0.1669, 0.9028, 0.7028], ["O", 0.7173, 0.3815, 0.7701], ["O", 0.3125, 0.3945, 0.791], ["Ca", 0.2278, 0.831, 0.7626], ["O", 0.7471, 0.0273, 0.8221], ["Ca", 0.8642, 0.9534, 0.6218], ["O", 0.7819, 0.959, 0.9552], ["O", 0.2388, 0.0447, 0.9603], ["Ca", 0.1551, 0.815, 0.558], ["O", 0.4571, 0.211, 0.7091], ["La", 0.8423, 0.2706, 0.6111], ["La", 0.8198, 0.9233, 0.7666], ["Ca", 0.0395, 0.4566, 0.6666], ["O", 0.991, 0.2518, 0.532], ["O", 0.6926, 0.7149, 0.4529], ["La", 0.0193, 0.9895, 0.9417], ["O", 0.3804, 0.8773, 0.9877], ["La", 0.2815, 0.5318, 0.5894], ["La", 0.5035, 0.1727, 0.5892], ["Ca", 0.4753, 0.5534, 0.925], ["O", 0.439, 0.0001, 0.6293], ["O", 0.7833, 0.0327, 0.548], ["O", 0.3023, 0.9881, 0.7996], ["O", 0.9284, 0.4194, 0.8316], ["Ca", 0.9589, 0.6523, 0.8113], ["O", 0.0301, 0.2048, 0.9638], ["Ca", 0.9871, 0.0384, 0.5278], ["La", 0.5048, 0.802, 0.6025], ["La", 0.1353, 0.3642, 0.838], ["O", 0.4931, 0.2062, 0.807], ["O", 0.5221, 0.0185, 0.8823], ["O", 0.337, 0.2962, 0.5987], ["La", 0.12, 0.6527, 0.9033], ["O", 0.3513, 0.6994, 0.893], ["La", 0.6692, 0.2943, 0.7083], ["Ca", 0.0086, 0.2596, 0.4651], ["O", 0.5516, 0.7378, 0.9564], ["Ca", 0.4919, 0.243, 0.8779], ["O", 0.6279, 0.5245, 0.7034], ["O", 0.597, 0.9188, 0.7528], ["Ca", 0.7365, 0.0659, 0.8892], ["O", 0.7233, 0.2695, 0.8746], ["O", 0.6241, 0.1174, 0.4314], ["O", 0.2715, 0.5055, 0.6693], ["Ca", 0.3129, 0.0436, 0.4938], ["O", 0.2581, 0.217, 0.8777], ["O", 0.8023, 0.1439, 0.7395], ["La", 0.37, 0.9039, 0.9082], ["O", 0.0151, 0.1218, 0.6299], ["O", 0.1308, 0.6304, 0.9885], ["Ca", 0.7137, 0.6232, 0.6487], ["Ca", 0.9888, 0.7799, 0.6952], ["O", 0.1906, 0.0226, 0.5508], ["O", 0.1157, 0.6273, 0.4239], ["Ca", 0.5875, 0.7159, 0.7449], ["La", 0.7612, 0.8201, 0.5253], ["O", 0.4595, 0.275, 0.9524], ["La", 0.2257, 0.2815, 0.9394], ["O", 0.874, 0.3328, 0.6789], ["O", 0.8711, 0.8652, 0.4304], ["O", 0.7839, 0.7052, 0.7689], ["La", 0.3174, 0.1846, 0.7666], ["O", 0.874, 0.3766, 0.985], ["O", 0.8227, 0.9178, 0.6887], ["O", 0.0036, 0.051, 0.4578], ["O", 0.2226, 0.2146, 0.4591], ["O", 0.5501, 0.497, 0.4558], ["Ca", 0.315, 0.3015, 0.6679], ["Ca", 0.6426, 0.5228, 0.5616], ["La", 0.2083, 0.9493, 0.6395], ["La", 0.8591, 0.4264, 0.8975], ["O", 0.6765, 0.1646, 0.6391], ["O", 0.4808, 0.4628, 0.864], ["O", 0.7218, 0.5351, 0.9547], ["La", 0.4563, 0.6954, 0.4818], ["Ca", 0.3575, 0.6031, 0.832], ["O", 0.1079, 0.6115, 0.5487], ["La", 0.826, 0.2352, 0.8068], ["O", 0.783, 0.2815, 0.4544]]}, "definitions": "The barrier for holes is the channel's valence edge less the insulator's, and that for electrons is the insulator's conduction edge less the channel's. By our own rule, the glass's valence edge passes over one filled level for every 20 anions, which in oxides usually puts it 0.2 to 0.7 eV under the highest, and with nitrogen can put it further. Its conduction edge passes over up to as many empty levels that are spread over fewer than ten atoms.", "run_times": ["r²SCAN and HSE06 on the channel's crystal in our DFT code (8 atoms): 26 s on 16 vCPUs (Intel Xeon).", "melt, quench and vibrations of the glass with PET-MAD, 6 runs (99 atoms): 1,885 to 1,964 s each on 4 vCPUs (AMD EPYC).", "r²SCAN relaxation of the glass in our DFT code, 6 runs (99 atoms): 185 to 927 s each on 16 vCPUs (AMD EPYC, Intel Xeon).", "levels of the glass in our DFT code, once with HSE06 and twice with dielectric-dependent PBE0, 6 runs (99 atoms): 221 to 698 s each on 16 vCPUs (AMD EPYC).", "melt and quench of the insulator on the channel with PET-MAD, 10 runs (214 atoms): 634 to 1,375 s each on 16 vCPUs (AMD EPYC, Intel Xeon).", "r²SCAN relaxation of the stack in our DFT code, 10 runs (214 atoms): 192 to 502 s each on 16 vCPUs (AMD EPYC, Intel Xeon)."]}